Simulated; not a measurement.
{"formula": "LaSc2Al", "space_group": "P4/mmm", "property": "orbital make-up of the electronic states", "method": {"name": "r²SCAN, with Löwdin's projections of the states", "program": "our DFT code", "known_error": "In our tests on 61 crystals, our DFT code and VASP agreed within 0.05 eV on a centre and 1 point on a share nine times in ten, but another choice of orbitals often changes a share by 10 to 60% of itself, and typically moves a centre by 0.1 eV, or by 0.3 for an early metal's d and 0.7 for a metal's p."}, "notes": ["Our DFT code projects the states on free atoms' orbitals, made orthogonal by Löwdin's method, and our own script averages over energy, so counts and shares are approximate.", "A shell's centre is the mean energy of the middle 80% of its filled states, over all its element's atoms, and its marks are the means around their 10% and 90% points. Its count includes its share of the bonds, so a formally empty shell has one too.", "Energies are from the Fermi level, and states are counted down to −12 eV, or −17 for La 5d, Sc 3d and Al 3p. A shell may have gaps between its marks, so its centre is a mean and needn't be a level. Weight in a distant band can pull a mark far out, and the centre too.", "Densities of states are of both spins, and are converged to about 5%, except beside narrow peaks and in dips. Those at the Fermi level are averaged over about 0.1 eV, so beside a steep edge they take in its tail.", "The rest of the states lies in shells that aren't named, such as most elements' outer s, or in no orbital, as between the atoms. Most metals' empty p shells aren't projected on, so their neighbours' counts and shares take in part of that weight.", "The d shells of La and Sc are wide enough to take in part of the neighbours' states, so their weight in the filled states and at the Fermi level can be too high.", "The f shell of La is empty in the free atom, so its count is mixed in from other states, and its weight in the filled states and at the Fermi level depends much on the projection."], "caution": "The crystal's structure or ground state is in some doubt; see the notes after the results.", "values": {"filled_shells": {"La 5d": {"electrons_per_atom": 2.7, "centre_eV": -1.07, "lower_mark_eV": -2.3, "upper_mark_eV": -0.3}, "La 4f": {"electrons_per_atom": 0.1, "centre_eV": -0.61, "lower_mark_eV": -1.5, "upper_mark_eV": -0.1}, "Sc 3d": {"electrons_per_atom": 1.8, "centre_eV": -1.22, "lower_mark_eV": -3.6, "upper_mark_eV": -0.2}, "Al 3p": {"electrons_per_atom": 2.5, "centre_eV": -2.29, "lower_mark_eV": -5.0, "upper_mark_eV": -0.7}}, "states_at_the_fermi_level_per_eV_per_atom": 0.73, "mean_states_per_eV_per_atom_in_ranges_from_the_fermi_level": {"−1.5 to 0 eV": 0.99, "−0.3 to 0 eV": 0.7, "0 to 0.3 eV": 0.78, "0 to 1.5 eV": 1.37}, "shares_at_the_fermi_level_percent": {"Sc 3d": 53, "La 5d": 28, "Al 3p": 5, "La 4f": 4, "the rest": 9}, "states_at_the_fermi_level_per_eV_per_atom_of_its_element": {"La 5d": 0.81, "La 4f": 0.13, "Sc 3d": 0.78, "Al 3p": 0.15}}, "structure": {"cell": {"a": 3.382, "c": 8.727}, "sites": [["La", "1a", 0, 0, 0], ["Sc", "2h", 0.5, 0.5, 0.3013], ["Al", "1b", 0, 0, 0.5]], "relaxed_in": "r²SCAN", "starting_structure": "a calculated one from the Alexandria database"}, "ground_state": {"method": "r²SCAN", "program": "our DFT code", "energy_above_hull_meV_per_atom": 81, "magnetic_order": "antiferromagnetic"}, "notes_on_the_results": {"notes": ["Within 1.5 eV of the Fermi level the density of states, per eV and atom and averaged over about 0.1 eV, is highest (2.26) at the upper end of that range. Within 1.5 eV of the Fermi level it is lowest (0.65) at the lower end of that range.", "The remaining notes are on the crystal's structure and ground state.", "Only some starts reach its moments, and DFT often gives such a metal moments that the real one lacks, so this one's may not be real."]}, "run_times": {"this_property": ["Our DFT code, r²SCAN single point with density of states (8 atoms, 264 k-points, 1,520-point k-mesh for the density of states, spin-polarised): 48 s on 16 vCPUs (Intel Xeon)."]}}